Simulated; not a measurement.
{"formula": "Zn3BeS4", "space_group": "P-43m", "property": "dielectric response", "method": {"name": "r²SCAN perturbation theory, at 0 K", "program": "dft", "known_error": "In our tests against measurements, in r²SCAN, electronic permittivities of main-group and closed-shell compounds were typically 4% too high (65 crystals), and static ones under 20 were 4% off (85, mostly measured at room temperature)."}, "notes": ["The indices and the reflectance, at normal incidence, hold well below the gap and above the vibrations, and the polarisability is by Clausius and Mossotti's relation.", "Tensors have x along a and y in the plane of a and b, and a Born tensor is that of the atom at its site's listed position, with a row for each direction of the field.", "The listed frequencies are harmonic, at Γ and transverse, with each degenerate set given once. Stability away from Γ wasn't calculated.", "The static permittivity is for a cell that keeps its shape, so it leaves out any part from a piezoelectric strain.", "The remaining notes are on the crystal's structure and ground state.", "The gap in r²SCAN is typically 20 to 30% too narrow, by our tests."], "caution": "Some of these results are doubtful; see the notes after them.", "structure": {"cell": {"a": 5.26}, "sites": [["Zn", "3c", 0, 0.5, 0.5], ["Be", "1a", 0, 0, 0], ["S", "4e", 0.2356, 0.2356, 0.2356]], "relaxed_in": "r²SCAN", "starting_structure": "a calculated one from the Alexandria database"}, "values": {"static_permittivity": 8.29, "electronic_permittivity": 5.32, "ionic_permittivity": 2.97, "refractive_index": 2.31, "principal_refractive_indices": [2.306, 2.306, 2.306], "birefringence": 0.0, "reflectance_below_the_gap": 0.156, "electronic_polarisability_Å3_per_formula_unit": 20.5, "static_permittivity_tensor": [[8.29, 0, 0], [0, 8.29, 0], [0, 0, 8.29]], "electronic_permittivity_tensor": [[5.32, 0, 0], [0, 5.32, 0], [0, 0, 5.32]], "born_charges_e": [{"site": "Zn", "mean": 1.96, "tensor": [[1.8, 0, 0], [0, 2.04, 0], [0, 0, 2.04]]}, {"site": "Be", "mean": 1.8}, {"site": "S", "mean": -1.92, "tensor": [[-1.92, -0.07, -0.07], [-0.07, -1.92, -0.07], [-0.07, -0.07, -1.92]]}], "infrared_active_frequencies_cm-1": [131, 258, 300, 490], "permittivity_that_each_adds": [0.14, 1.57, 0.49, 0.77], "other_optical_frequencies_cm-1": [97, 324, 329, 343], "highest_polar_longitudinal_frequency_cm-1": 529}, "ground_state": {"method": "r²SCAN", "program": "dft", "energy_above_hull_meV_per_atom": 20, "magnetic_order": "none"}, "notes_on_the_results": {"notes": ["The k-mesh may be coarse for the vibrations. It wasn't refined further, since a small error in their forces would change the static permittivity by under 4%.", "Of the 2.97 that the ions add to the mean permittivity, 1.57 comes from the vibration at 258 cm⁻¹ (kinetic energy 53% Zn and 45% S), 0.77 from that at 490 cm⁻¹ (89% Be) and 0.49 from that at 300 cm⁻¹ (83% S and 17% Zn). The lowest vibration that adds 0.1 or more is at 131 cm⁻¹ (71% Zn and 23% S), and adds 0.14. The polar vibrations' mean frequency, weighted by what each adds and taken over inverse squares, is 271 cm⁻¹.", "The lowest optical vibration's kinetic energy is 83% Zn and 17% S, and the highest one's 89% Be."]}, "run_times": {"this_property": ["r²SCAN DFPT Γ-point phonons, permittivity and Born charges with their ground state (8 atoms, 54 k-points, further k-points of its own for the field's response): 73 s on 4 vCPUs (Intel Xeon)."]}}